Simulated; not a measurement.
{"formula": "Tl4Ni7(PO4)6", "space_group": "Cm", "property": "a calculation that gave no result", "of": {"calculation": "magnetocrystalline anisotropy", "settings": {"functional": "r2SCAN", "self-consistent": false}}, "method": {"name": "magnetocrystalline anisotropy, for the crystal as relaxed in r²SCAN+U (U = 2.4 eV on Ni)", "program": "dft"}, "notes": ["The remaining notes are on the crystal's structure and ground state.", "In our tests on oxides of divalent Mn or Ni, the gap in r²SCAN with a U was mostly too narrow, by up to 1.8 eV.", "With spin–orbit coupling a gap in r²SCAN+U is usually too narrow, so it needn't be nearer the real one than the gap without.", "r²SCAN+U can choose the wrong magnetic order, or give one to a crystal that really has none."], "caution": "The crystal's structure or ground state is in some doubt; see the notes after the results.", "structure": {"cell": {"a": 10.744, "b": 14.313, "c": 6.699, "beta": 103.48}, "sites": [["Tl", "2a", 0, 0, 0], ["Tl", "2a", 0.3855, 0, 0.0252], ["Tl", "4b", 0.1794, 0.3856, 0.9708], ["Ni", "2a", 0.3015, 0, 0.5042], ["Ni", "4b", 0.1275, 0.1897, 0.6783], ["Ni", "4b", 0.298, 0.3797, 0.4945], ["Ni", "4b", 0.4666, 0.1965, 0.3186], ["P", "2a", 0.6009, 0, 0.4962], ["P", "2a", 0.9956, 0, 0.4927], ["P", "4b", 0.209, 0.1924, 0.23], ["P", "4b", 0.3841, 0.2004, 0.7706], ["O", "2a", 0.1105, 0, 0.4008], ["O", "2a", 0.4946, 0, 0.6082], ["O", "2a", 0.7382, 0, 0.6413], ["O", "2a", 0.8646, 0, 0.3329], ["O", "4b", 0.1015, 0.4094, 0.3664], ["O", "4b", 0.1068, 0.2032, 0.357], ["O", "4b", 0.1494, 0.1831, 0.0022], ["O", "4b", 0.2875, 0.2841, 0.7182], ["O", "4b", 0.295, 0.1141, 0.7026], ["O", "4b", 0.3024, 0.2797, 0.2778], ["O", "4b", 0.3039, 0.1102, 0.3018], ["O", "4b", 0.4469, 0.1924, 0.9975], ["O", "4b", 0.4868, 0.21, 0.6428], ["O", "4b", 0.4905, 0.4109, 0.6248]], "relaxed_in": "r²SCAN+U (U = 2.4 eV on Ni)", "starting_structure": "a measured one from the Crystallography Open Database"}, "ground_state": {"method": "r²SCAN+U", "program": "dft", "energy_above_hull_meV_per_atom": 5, "magnetic_order": "antiferromagnetic"}, "notes_on_the_results": {"notes": ["The anisotropy is not settled, since the spins' response to spin–orbit coupling comes out unstable. An unstable response may be the method's fault, or the calculated collinear order may be no minimum.", "The remaining notes are on the crystal's structure and ground state.", "The ground state's band edges weren't searched for again with spin–orbit coupling, so its gap with that may be too wide."]}, "run_times": {"this_calculation": ["r²SCAN single point with force-theorem magnetic anisotropy, stopped by an error, 2 runs (82 atoms, 12 k-points, spin-polarised): 13 min each on 16 vCPUs (AMD EPYC).", "r²SCAN single point with force-theorem magnetic anisotropy, stopped by an error (82 atoms, 12 k-points, spin-polarised): 13 min on 32 vCPUs (AMD EPYC).", "Together these used 14 vCPU-hours."]}}